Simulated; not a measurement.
{"formula": "C12H8Br2CuN2O5", "space_group": "P-1", "property": "relaxed structure and formation energy", "method": {"name": "r²SCAN+rVV10", "program": "dft", "known_error": "On molecular and organic crystals with hydrogen in our tests, none with a Hubbard U, it put 14 formation energies 0.1 eV per atom below their measured enthalpies, and made volumes 5% too small, on average. Its competing phases and elements may have used any of our builds. Put on one zero, their energies agreed within 0.13 meV per atom in nine of ten, but about one magnetic run in fifty ended in another state."}, "notes": ["The hull is built from a list of measured and predicted phases of these elements, in the same method. Most of those were relaxed by a learned potential and then loosely by DFT, which in a few left the potential's cell as it was.", "In our tests the cohesive energies of 22 transition metals missed by 0.4 eV per atom on average, and a compound carries its elements' errors in proportion.", "The formation energy leaves out zero-point energy, which matters with so much hydrogen.", "The cohesive energy is relative to free atoms, and not to free molecules.", "An organic compound can lie far above the hull and still keep, since its bonds change only over high barriers.", "The groups are judged by their atoms' distances, and leave out bonds to metals.", "A label such as N1 counts that element's sites, in the structure's order.", "The formation energy is relative to N₂ molecules, H₂ molecules, fcc Cu, graphite, O₂ molecules and solid Br₂.", "Our list of phases has no other structure of this formula, so none was compared.", "r²SCAN binds monovalent Cu in oxides too weakly against divalent Cu and the metal, by about 0.1 eV for each Cu atom in our test against measurement. So it makes Cu₂O unstable against CuO and Cu, though the real one is stable.", "Without a U, the gap in r²SCAN+rVV10 of a compound with moments on an open d shell can be several times too narrow.", "r²SCAN+rVV10 can choose the wrong magnetic order, or give one to a crystal that really has none."], "caution": "Some of these results are doubtful; see the notes after them.", "structure": {"cell": {"a": 6.765, "b": 8.934, "c": 11.436, "alpha": 87.28, "beta": 84.48, "gamma": 76}, "sites": [["N", "2i", 0.1168, 0.3037, 0.3347], ["N", "2i", 0.2585, 0.0631, 0.1259], ["H", "2i", 0.1068, 0.7938, 0.4079], ["H", "2i", 0.1521, 0.4727, 0.8981], ["H", "2i", 0.1506, 0.3254, 0.668], ["H", "2i", 0.2675, 0.5385, 0.7855], ["H", "2i", 0.2479, 0.8871, 0.874], ["H", "2i", 0.3761, 0.6522, 0.0007], ["H", "2i", 0.3877, 0.4317, 0.5227], ["H", "2i", 0.4448, 0.6929, 0.207], ["Cu", "2i", 0.133, 0.2984, 0.1616], ["C", "2i", -0.0055, 0.2459, 0.4123], ["C", "2i", -0.0026, 0.2545, 0.533], ["C", "2i", 0.1409, 0.3219, 0.574], ["C", "2i", 0.1668, 0.185, 0.9386], ["C", "2i", 0.232, 0.0409, 0.0128], ["C", "2i", 0.255, 0.3708, 0.3749], ["C", "2i", 0.2728, 0.8962, 0.9651], ["C", "2i", 0.2728, 0.3799, 0.4935], ["C", "2i", 0.3367, 0.9385, 0.1893], ["C", "2i", 0.3447, 0.7671, 0.0353], ["C", "2i", 0.3809, 0.7886, 0.1497], ["C", "2i", 0.3918, 0.4295, 0.2812], ["O", "2i", 0.1531, 0.5647, 0.8476], ["O", "2i", 0.1451, 0.3125, 0.9929], ["O", "2i", 0.1455, 0.1761, 0.8342], ["O", "2i", 0.3605, 0.4127, 0.176], ["O", "2i", 0.4745, 0.5104, 0.6862], ["Br", "2i", 0.1761, 0.8662, 0.6466], ["Br", "2i", 0.4069, 0.9626, 0.343]], "relaxed_in": "r²SCAN+rVV10", "before_relaxation": {"source": "a measured one from the Crystallography Open Database", "space_group": "P-1", "cell": {"a": 6.945, "b": 9.135, "c": 11.451, "alpha": 86.74, "beta": 84.06, "gamma": 76.73}, "sites": [["N", "2i", 0.1257, 0.3017, 0.3344], ["N", "2i", 0.2592, 0.0649, 0.1278], ["H", "2i", 0.0812, 0.7827, 0.4128], ["H", "2i", 0.1454, 0.4797, 0.8893], ["H", "2i", 0.1537, 0.3288, 0.6528], ["H", "2i", 0.2377, 0.5508, 0.7972], ["H", "2i", 0.2541, 0.8882, 0.8919], ["H", "2i", 0.3676, 0.6787, 0.0129], ["H", "2i", 0.3708, 0.4227, 0.5169], ["H", "2i", 0.4297, 0.7161, 0.2027], ["Cu", "2i", 0.1361, 0.2985, 0.1607], ["C", "2i", 0.0039, 0.2452, 0.4141], ["C", "2i", 0.0078, 0.255, 0.5342], ["C", "2i", 0.1464, 0.3217, 0.5727], ["C", "2i", 0.165, 0.1818, 0.9398], ["C", "2i", 0.2322, 0.0417, 0.0157], ["C", "2i", 0.2595, 0.3684, 0.3739], ["C", "2i", 0.2735, 0.8999, 0.9697], ["C", "2i", 0.275, 0.3784, 0.4919], ["C", "2i", 0.3367, 0.9437, 0.1919], ["C", "2i", 0.3442, 0.7753, 0.041], ["C", "2i", 0.379, 0.7971, 0.1534], ["C", "2i", 0.3979, 0.4241, 0.2777], ["O", "2i", 0.1281, 0.5513, 0.838], ["O", "2i", 0.1383, 0.3072, 0.9933], ["O", "2i", 0.1456, 0.1704, 0.8373], ["O", "2i", 0.3663, 0.4044, 0.1742], ["O", "2i", 0.4727, 0.5169, 0.6914], ["Br", "2i", 0.1648, 0.8615, 0.6449], ["Br", "2i", 0.4054, 0.9693, 0.3436]]}}, "values": {"formation_energy_eV_per_atom": -0.321, "energy_above_hull_meV_per_atom": 265, "cohesive_energy_eV_per_atom": 5.06, "band_gap_eV": 1.58, "gap_is_direct": false, "least_direct_gap_eV": 1.6, "density_g_per_cm3": 2.41, "volume_Å3_per_atom": 11.12, "magnetic_order": "antiferromagnetic", "kind_of_order_is_decided_in_this_method": false, "net_moment_μB_per_formula_unit": 0.0, "covalent_groups_of_non_metals_per_formula_unit": {"C6H3BrNO2": 2, "H2O": 1}, "dimensions_of_bonding": 0, "is_polar": false, "nearest_neighbours_Å": {"H–O": 0.98, "H–C": 1.08, "C–O": 1.23, "N–C": 1.33, "C–Br": 1.89, "Cu–O": 1.92}, "neighbours": {"N1 and N2": "2 C at 1.33 to 1.35 Å (117 to 119° apart) and 1 Cu at 1.97 to 2.11 Å", "H1, H3, H5, H6, H7 and H8": "1 C at 1.08 to 1.09 Å", "H2": "1 O at 0.98 Å, facing 1 O at 1.76 Å (O–H···O 178°)", "H4": "1 O at 0.99 Å, facing 1 O at 1.69 Å (O–H···O 173°)", "Cu": "3 O (1 at 1.92, 1 at 2.03 and 1 at 2.06 Å) and 2 N at 1.97 and 2.11 Å [distorted CuO₃N₂ trigonal bipyramid]", "C1 and C9": "1 N at 1.33 Å, 1 C at 1.39 Å (N–C–C 123 to 125°) and 1 Br at 1.89 to 1.90 Å", "C2, C3, C7, C8, C10 and C11": "1 H at 1.08 to 1.09 Å and 2 C at 1.38 to 1.39 Å (C–C–C 118 to 119°)", "C4 and C12": "2 O at 1.23 to 1.29 Å (125 to 126° apart) and 1 C at 1.50 to 1.51 Å", "C5 and C6": "1 N at 1.35 Å and 2 C at 1.38 to 1.51 Å", "O1": "2 H at 0.98 and 0.99 Å (109° apart) and 1 Cu at 2.03 Å", "O2 and O4": "1 C at 1.26 to 1.29 Å and 1 Cu at 1.92 to 2.06 Å (C–O–Cu 113 to 117°)", "O3 and O5": "1 C at 1.23 to 1.25 Å", "Br1 and Br2": "1 C at 1.89 to 1.90 Å"}, "lowest_mixture_of_other_formulas": [{"formula": "NH4Br", "space_group": "P-43m", "share_of_atoms": 0.4, "formation_energy_eV_per_atom": -0.6, "structure_is_from": "the Materials Project"}, {"formula": "C", "share_of_atoms": 0.317}, {"formula": "CO2", "space_group": "Pa-3", "share_of_atoms": 0.25, "formation_energy_eV_per_atom": -1.384, "structure_is_from": "the Materials Project"}, {"formula": "Cu", "share_of_atoms": 0.033}], "energy_above_that_mixture_meV_per_atom": 265}, "measured": ["Measured at 298 K: a = 6.945 Å, b = 9.135 Å, c = 11.451 Å, α = 86.74°, β = 84.06° and γ = 76.73° (Hu et al., Acta Crystallographica E, 2009; COD 2220510). The relaxed volume is 5.1% smaller. In the measured cell, the relaxed fractional coordinates put every atom within 0.28 Å of its measured place."], "notes_on_the_results": {"notes": ["DFT reaches this structure both by itself and after a learned potential has taken the relaxation's first steps. No distortion of lower symmetry was looked for, except any that an order of spins or orbitals brings, so the crystal may be unstable against one.", "The lowest orders that were compared lie within 1 meV per magnetic atom of each other, so in this method the crystal would order only below about 10 K, if at all, unless other pairs of spins couple more strongly.", "Its volume ends 5% smaller than in the measured structure from which it began. The calculation leaves out thermal and zero-point expansion.", "The strongest bonds, judged by their lengths, form separate CuC₁₂O₅N₂H₈Br₂ groups, and the shortest contact between those is H–O at 1.69 Å. Between atoms other than H it is O–O at 2.68 Å.", "The magnetic order is undecided, since the lowest states are too close to rank with confidence.", "The gap depends on the order: in r²SCAN+rVV10 and on the same k-points, another state, with a net moment of 1.0 μB per formula unit, has a gap that is 0.06 eV narrower.", "The band gap is indirect, from the zone-boundary point k = (0, 0.5, 0.5) to the zone-boundary point k = (0.5, 0.5, 0). The least direct gap lies at Γ. Here k is in the reciprocal axes of the conventional cell."]}, "run_times": {"relaxation_and_ground_state": ["The learned potential PET-MAD, first guess at the structure, which DFT may not use (60 atoms): 31 s on 4 vCPUs (AMD EPYC).", "r²SCAN+rVV10 single point, 24 runs: from 5 s (60 atoms, 12 k-points, light settings) to 48 s (120 atoms, 8 k-points, spin-polarised, light settings) on 16 vCPUs, summing to 8.8 min.", "r²SCAN+rVV10 relaxation, 4 runs (60 atoms, spin-polarised): from 65 s (12 k-points, 10 steps) to 2.9 min (72 k-points, 2 steps) on 16 vCPUs (Intel Xeon), summing to 6.8 min.", "r²SCAN+rVV10 single point with band energies, 2 runs (60 atoms, 72 k-points, spin-polarised): 3.9 min (bands at 59 k-points) and 5.4 min (bands at 96 k-points) on 16 vCPUs (Intel Xeon).", "Together these used 6.7 vCPU-hours."]}}